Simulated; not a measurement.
{"formula": "Ta8WMo2", "space_group": "C2/m", "property": "electric field gradients and quadrupole couplings", "method": {"name": "r²SCAN", "program": "dft", "known_error": "In our tests on 74 crystals, 83 quadrupole couplings of various elements lay typically 10% from the measured ones, and within 25% four times in five, though small ones can be far off."}, "notes": ["The gradients are for atoms at rest. Vzz is the tensor's principal value of largest size. A coupling is the size of eQVzz/h, for the isotope's tabulated quadrupole moment Q (Stone, IAEA, INDC(NDS)-0833, 2021). A site's number counts its element's sites in the structure's order.", "Spin–orbit coupling is left out, which can move the gradients at and beside Ta and W. In our tests it moved some heavy elements' by next to nothing, and Bi's in Bi₂Se₃ by over half.", "We haven't compared a gradient at W with measurement, so the known error doesn't cover it."], "caution": "Some of these results are doubtful; see the notes after them.", "values": {"sites": {"Ta1": {"Vzz_1e21_V_per_m2": 1.97, "asymmetry": 0.29, "isotope": "181Ta", "quadrupole_coupling_size_MHz": 151, "highest_NQR_line_MHz": 32.1}, "Ta2": {"Vzz_1e21_V_per_m2": -3.51, "asymmetry": 0.46, "isotope": "181Ta", "quadrupole_coupling_size_MHz": 269, "highest_NQR_line_MHz": 56.4}, "Ta3": {"Vzz_1e21_V_per_m2": -6.04, "asymmetry": 0.63, "isotope": "181Ta", "quadrupole_coupling_size_MHz": 463, "highest_NQR_line_MHz": 95.0}, "Ta4": {"Vzz_1e21_V_per_m2": -2.52, "asymmetry": 0.94, "isotope": "181Ta", "quadrupole_coupling_size_MHz": 193, "highest_NQR_line_MHz": 37.4}, "W": {"Vzz_1e21_V_per_m2": -1.11, "asymmetry": 0.87}, "Mo": {"Vzz_1e21_V_per_m2": -0.61, "asymmetry": 0.49, "Vzz_axis": "at 37° to its shortest bond (to Ta)", "isotope": "95Mo", "quadrupole_coupling_size_MHz": 0.323, "highest_NQR_line_MHz": 0.093}}}, "structure": {"cell": {"a": 13.388, "b": 4.629, "c": 7.074, "beta": 119.69}, "sites": [["Ta", "4i", 0.0945, 0, 0.4532], ["Ta", "4i", 0.1802, 0, 0.9209], ["Ta", "4i", 0.3628, 0, 0.8111], ["Ta", "4i", 0.4489, 0, 0.2733], ["W", "2a", 0, 0, 0], ["Mo", "4i", 0.2747, 0, 0.364]], "relaxed_in": "r²SCAN", "starting_structure": "a calculated one from the Alexandria database"}, "ground_state": {"method": "r²SCAN", "program": "dft", "energy_above_hull_meV_per_atom": 7, "magnetic_order": "none"}, "notes_on_the_results": {"notes": ["At Mo, a coarser mesh of k-points changes the gradient by 13%.", "By Löwdin's projections, Mo's d orbitals hold 5.44 electrons, and dxy + dx²−y² − (dxz + dyz)/2 − dz² is 0.00, with z along the axis of Vzz. These counts move charge from anions to cations, so they compare only between sites with like neighbours, and to about 0.03 electron. A positive imbalance makes Vzz more positive, but uneven p orbitals, which aren't counted, often outweigh it.", "At Ta1, Ta2, Ta3, Ta4 and W, a coarser mesh of k-points may change the gradient by up to a quarter, or by 0.04 × 10²¹ V/m² where it is small.", "Where the asymmetry is near 1, Vzz's sign and axis say little."]}, "run_times": {"this_property": ["r²SCAN single point with electric field gradients, 2 runs (11 atoms): 13 s (525 k-points) and 21 s (1,080 k-points) on 16 vCPUs (AMD EPYC).", "r²SCAN single point (11 atoms, 525 k-points): 20 s on 16 vCPUs (AMD EPYC).", "Together these used 14 vCPU-minutes."]}}